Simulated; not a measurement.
{"formula": "TlBBr3", "space_group": "P2_1/c", "property": "relaxed structure and formation energy", "method": {"name": "r²SCAN+rVV10", "program": "our DFT code"}, "notes": ["The values with spin–orbit coupling rest on a further run, with no atom moved. All the others leave it out. In our tests on six compounds, our DFT code and VASP differed by 0.01 eV per atom on average in the coupling's effect on the formation energy.", "The hull is built from a list of measured and predicted phases of these elements, in the same method. Most of those were relaxed by a learned potential and then loosely by DFT, which in a few left the potential's cell as it was.", "Without spin–orbit coupling, which lowers free atoms of Tl, Pb, Bi and Po, the cohesive energy is too high.", "A label such as Br1 counts that element's sites, in the structure's order.", "Our list of phases has no other structure of this formula, so none was compared.", "Without spin–orbit coupling, the gap in r²SCAN+rVV10 of a halide of Tl or Pb is typically about 10% too narrow.", "With spin–orbit coupling a gap in r²SCAN+rVV10 is usually too narrow, so it needn't be nearer the real one than the gap without."], "values": {"formation_energy_eV_per_atom": -0.701, "energy_above_hull_meV_per_atom": 20, "cohesive_energy_eV_per_atom": 3.32, "band_gap_eV": 3.67, "gap_is_direct": false, "least_direct_gap_eV": 3.71, "density_g_per_cm3": 5.59, "volume_Å3_per_atom": 27.05, "magnetic_order": "none", "formation_energy_with_spin_orbit_eV_per_atom": -0.662, "band_gap_with_spin_orbit_eV": 3.31, "least_direct_gap_with_spin_orbit_eV": 3.34, "dimensions_of_bonding": 3, "is_polar": false, "nearest_neighbours_Å": {"B–B": 1.7, "B–Br": 2.06, "Tl–Br": 3.37}, "neighbours": {"Tl": "10 Br at 3.37 to 3.95 Å [1 more Br at 4.30 Å]", "B": "1 B at 1.70 Å and 3 Br at 2.06 Å", "Br1": "1 B at 2.06 Å and 3 Tl (1 at 3.37, 1 at 3.43 and 1 at 3.47 Å)", "Br2": "1 B at 2.06 Å and 3 Tl (1 at 3.42, 1 at 3.49 and 1 at 3.52 Å)", "Br3": "1 B at 2.06 Å and 4 Tl at 3.43 to 3.95 Å"}, "shortest_distances_of_other_pairs_Å": {"Tl–B": 4.02}, "lowest_mixture_of_other_formulas": [{"formula": "TlBBr4", "space_group": "P2_1/c", "share_of_atoms": 0.646, "formation_energy_eV_per_atom": -0.708, "structure_is_by_analogy": true}, {"formula": "Tl2B12Br12", "space_group": "R-3", "share_of_atoms": 0.2, "formation_energy_eV_per_atom": -0.579, "structure_is_by_analogy": true}, {"formula": "TlBr", "space_group": "Pm-3m", "share_of_atoms": 0.154, "formation_energy_eV_per_atom": -0.954, "structure_is_from": "the Materials Project"}], "energy_above_that_mixture_meV_per_atom": 20}, "structure": {"cell": {"a": 6.966, "b": 7.411, "c": 12.504, "beta": 123.06}, "sites": [["Tl", "4e", 0.2237, 0.061, 0.253], ["B", "4e", 0.0668, 0.5931, 0.0446], ["Br", "4e", 0.1681, 0.218, 0.9757], ["Br", "4e", 0.2677, 0.7148, 0.9914], ["Br", "4e", 0.2742, 0.5329, 0.2362]], "relaxed_in": "r²SCAN+rVV10", "before_relaxation": {"source": "a calculated one from the Alexandria database", "space_group": "P2_1/c", "cell": {"a": 7.234, "b": 7.991, "c": 12.778, "beta": 123.17}, "sites": [["Tl", "4e", 0.2119, 0.0954, 0.2493], ["B", "4e", 0.0771, 0.584, 0.0446], ["Br", "4e", 0.1242, 0.2248, 0.9617], ["Br", "4e", 0.2627, 0.6878, 0.9825], ["Br", "4e", 0.2914, 0.5222, 0.2309]]}}, "notes_on_the_results": {"notes": ["DFT reaches this structure both by itself and after a learned potential has taken the relaxation's first steps. No distortion of lower symmetry was looked for, except any that an order of spins or orbitals brings, so the crystal may be unstable against one.", "Through its 10 Br, Tl shares faces with 2 Tl, edges with 4 Tl and 4 B, and corners with 8 Tl and 2 B. Through its 3 Br, B shares edges with 4 Tl, and corners with 2 Tl.", "The formation energy is relative to hcp Tl, α-rhombohedral B and solid Br₂.", "No moments survive from a start with parallel spins.", "The band gap is indirect, from a point near k = (0.49, 0.46, 0.01) to the zone-boundary point k = (0.5, 0.5, −0.5). The least direct gap lies at the zone-boundary point k = (0.5, 0.5, −0.5). Here k is in the reciprocal axes of the conventional cell."], "on_the_method": {"known_error": "On compounds with a large volume per atom in our tests, it missed measured formation enthalpies by 0.06 eV per atom and volumes by 1.7% on average. Its competing phases and elements may have used any of our builds. Put on one zero, their energies agreed within 0.13 meV per atom in nine of ten, but about one magnetic run in fifty ended in another state."}}, "run_times": {"relaxation_and_ground_state": ["The learned potential PET-MAD, first guess at the structure, which DFT may not use (20 atoms): 12 s on 4 vCPUs (Intel Xeon).", "Our DFT code, r²SCAN+rVV10 single point, 2 runs (20 atoms, 24 k-points, spin-polarised): 11 s each on 16 vCPUs (Intel Xeon).", "Our DFT code, r²SCAN+rVV10 single point (20 atoms, 12 k-points): 15 s on 4 vCPUs (Intel Xeon).", "Our DFT code, r²SCAN+rVV10 relaxation, 4 runs (20 atoms): from 6 s (12 k-points, 4 steps) to 20 s (12 k-points, 5 steps) on 16 vCPUs, summing to 56 s.", "Our DFT code, r²SCAN+rVV10 single point with band energies, 4 runs (20 atoms, 24 k-points): from 7 s (bands at 20 k-points) to 18 s (bands at 55 k-points) on 16 vCPUs (Intel Xeon), summing to 43 s.", "Our DFT code, r²SCAN+rVV10+SOC single point with band energies, 2 runs (20 atoms, 12 k-points): 19 s (bands at 13 k-points) and 34 s (with a search for the band edges over many further k-points) on 16 vCPUs (Intel Xeon).", "Together these used 48 vCPU-minutes."]}}